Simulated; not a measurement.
{"property": "adsorption energy", "adsorbate": "SiH2I2", "adsorbate_name": "diiodosilane", "adsorbate_formula": "H2I2Si", "surface": "bare anatase TiO₂(101)", "series": ["Adsorption of the disubstituted silanes, SiH2X2, on bare anatase TiO₂(101), changing the group X", "Adsorption of SiH2I2 on bare oxides, changing the oxide"], "definition": "The energy of the slab with one adsorbate, less those of the relaxed clean slab and the free adsorbate, so that a negative one means binding. It has no zero-point, thermal or spin–orbit term.", "method": "Plane-wave PAW DFT, with a dipole correction and Gaussian smearing of 0.01 eV, extrapolated to none. r²SCAN+rVV10 relaxed the slabs at a cutoff of 570 eV with the Γ point. rev-vdW-DF2, RPBE-D3, HSE06-D3 and ωB97M-V are self-consistent single points on those structures, at 510 eV (570 for ωB97M-V). D3 is the dftd3 library's, with zero damping for RPBE and Becke–Johnson damping for HSE06. The free adsorbate is in a box, at Γ. The DFT code's cutoffs are the middle of a smooth edge, and its single points have its search for lower electronic states. The slab's runs have no spin, and that with the adsorbate was tested for a magnetic state.", "slab": "The slab was cut from the bulk crystal, with 4 corrugated layers, of which the lowest is held. Its back is bare and relaxed. Its cell has 96 O and 48 Ti, and one adsorbate on one side, which is 0.86 per nm².", "search": "The learned potential PET-MAD with D3 proposed poses from 80 starts and 48 further moves, and a second search proposed other sites for a product. DFT took a few steps in 12 trials, and went on to relax 4. The search was for the whole molecule, and didn't look for its reactions, whose products may lie much lower. Starts were put in contact, so a barrier may lie between the gas and a structure here.", "known_errors": "Against 25 measured energies of small molecules on bare MgO, TiO₂ and ZnO, r²SCAN+rVV10 passed our check. It missed them by 0.12 eV on average (20% of their mean), always binding too strongly, and changes between like cases by 0.08 eV (23%). The other methods' errors in the energies were 9% in rev-vdW-DF2, 17% in RPBE-D3, 24% in HSE06-D3 and 19% in ωB97M-V. None of those adsorbates had I or Si, so this case counts as unchecked. In 76 adsorptions of molecules on silicon and, less often, its oxide and nitride, mostly weak ones, the mean differences from our values corrected to CCSD(T) were 8% (0.05 eV) for r²SCAN+rVV10, 10% for rev-vdW-DF2, 12% for ωB97M-V, 15% for RPBE-D3 and 17% for HSE06-D3. In 70 random cases, two searches that were at least as thorough as this one differed by over 0.05 eV in five (by up to 1.2 eV, or about 50%), and in a sixth only one of them found a minimum with the molecule whole. So a lower structure is missed in a few per cent or more. In 25 cases, 1.3 to 2 times the area moved the energy by 0.02 eV on average (1%), and 0.19 at most. In 27 cases on nine crystalline faces, a slab half as thick again moved it by 0.01 eV on average (1%) and 0.08 at most, but on rutile TiO₂(110) the thickness moved it by up to 0.3 eV (12%).", "adsorption_energy_eV": {"r²SCAN+rVV10": -0.89, "rev-vdW-DF2": -0.73, "RPBE-D3": -0.76, "HSE06-D3": -1.19, "ωB97M-V": -0.97}, "agreement": "The 5 functionals agree on the sign. They span 0.46 eV, or 52% of r²SCAN+rVV10's value.", "lower_product_from_another_start": {"about": "So in r²SCAN+rVV10 the whole adsorbate is at best metastable. The barrier to this wasn't calculated and may be high, and other products may lie lower.", "binding": "It is split into H2ISi (bonded to the surface's O and Ti) and I (bonded to the surface's Ti). Within the adsorbate 1 I–Si bond opened.", "energy_from_the_same_zero_eV": {"r²SCAN+rVV10": -1.65, "rev-vdW-DF2": -1.37, "RPBE-D3": -1.32, "HSE06-D3": -1.95, "ωB97M-V": -1.67}}, "log10_of_the_desorption_rate_per_s": {"about": "Only an estimate, which takes the binding energy for the barrier. Its prefactor of 1e16 per second is assumed, and could be off by two or three powers of ten. Each 0.1 eV of error in the energy is about another, and r²SCAN+rVV10 mostly binds too strongly, so the true rate is probably higher, and may lie outside the range. A reaction may come first.", "150 °C": {"r²SCAN+rVV10": 5, "range_over_the_functionals": [2, 7]}, "300 °C": {"r²SCAN+rVV10": 8, "range_over_the_functionals": [6, 10]}}, "in_r²SCAN+rVV10": {"geometry": {"about": "A bond here is a distance within 0.4 Å of the sum of two covalent radii, or 0.3 Å with H.", "binding": "2 of its I are each bonded to 1 Ti of the surface.", "bonds_to_the_surface": {"adsorbate I (which had bonds to 1 Si) to surface Ti (which had bonds to 5 O)": {"ang": [3.27, 3.28], "bond_index_ICOBI": [0.16, 0.16]}}, "height_of_its_lowest_I_over_the_outermost_O_ang": 2.2, "its_most_changed_bonds_free_and_adsorbed_ang": {"I–Si": [[2.435, 2.449], [2.435, 2.449]], "Si–H": [[1.475, 1.472], [1.475, 1.476]]}, "largest_move_in_the_slab_but_for_H_ang": {"Ti": 0.05}, "shortest_distance_to_its_periodic_images_ang": 7.31}, "parts_of_the_energy_eV": {"straining_the_slab": 0.05, "straining_the_adsorbate": 0.01, "joining_the_two_in_those_shapes": -0.95}, "rVV10's_term_within_the_whole_eV": -0.43, "bader_charges_e": {"net_on_the_adsorbate's_atoms": 0.12, "at_its_closest_bonds_before_and_after": {"adsorbate I (which had bonds to 1 Si)": [-0.59, -0.54], "surface Ti (which had bonds to 5 O)": [2.29, 2.29]}}, "dipole_of_the_free_adsorbate_debye": 0.78, "shift_of_the_vacuum_level_on_adsorption_eV": -0.6, "vibrations": {"about": "Harmonic and unscaled. The slab is fixed but for atoms bonded to the adsorbate (unless 6.5 or more times as heavy as their partner), so some modes are partly the slab's. The zero-point change is with all of it fixed. The adsorbed list has only modes with over 12% of their kinetic energy on the adsorbate, so it may lack the I–Ti stretching against the surface, in which mostly the slab's lighter atom moves. Modes against the surface are rough, and those under 100 cm⁻¹ aren't listed.", "free_per_cm": [2261, 2242, 929, 792, 664, 497, 395, 326], "adsorbed_per_cm": [2284, 2248, 909, 766, 654, 495, 384, 322], "change_of_zero_point_energy_on_adsorption_eV": 0.01}, "structure": {"about": "In Å, from the slab's nearest atom, with z along the outward normal.", "cell_ang": [[11.325, 0.0, 0.0], [0.0, 10.247, 0.0], [0.0, 0.0, 34.0]], "adsorbate": ["Si 1.88 -1.63 2.79", "H 1.88 -1.47 4.26", "H 1.88 -0.36 2.05", "I -0.13 -2.89 2.18", "I 3.89 -2.89 2.17"], "nearest_atoms_of_the_slab": ["O 0.00 0.00 0.00", "O 3.76 0.00 0.00", "O 1.88 -2.11 -0.69", "Ti 3.78 -1.63 -0.85", "Ti -0.01 -1.63 -0.85", "O -1.91 -2.12 -0.69", "O 5.67 -2.12 -0.69", "O 5.65 -5.13 -0.03", "O -1.89 -5.13 -0.03", "O 3.77 -3.56 -1.46", "O -0.01 -3.56 -1.46", "O 1.88 -5.12 -0.04"]}}, "orbital_levels_from_the_vacuum_eV": {"about": "A thin slab's edges differ from a thick crystal's, and may be those of either face. An empty level within 1.2 eV of the vacuum is left out.", "r²SCAN+rVV10": {"clean_slab_over_the_whole_zone": {"highest_filled": -7.73, "lowest_empty": -4.96}, "free_adsorbate": {"highest_filled": -6.93, "lowest_empty": -2.03}, "clean_slab_on_the_mesh": {"highest_filled": -7.85, "lowest_empty": -4.96}, "with_the_adsorbate_on_the_mesh": {"highest_filled": -6.96, "lowest_empty": -4.37, "shares_of_those_on_the_adsorbate": [0.93, 0.0]}}, "HSE06": {"clean_slab_over_the_whole_zone": {"highest_filled": -8.46, "lowest_empty": -4.55}, "free_adsorbate": {"highest_filled": -7.38, "lowest_empty": -1.9}, "clean_slab_on_the_mesh": {"highest_filled": -8.58, "lowest_empty": -4.55}, "with_the_adsorbate_on_the_mesh": {"highest_filled": -7.38, "lowest_empty": -3.96, "shares_of_those_on_the_adsorbate": [0.94, 0.0]}}}, "runs_below": "They are those on the slab with its adsorbate, and any that ran out of memory. The references' had like inputs, and are left out with their warnings. The first steps were stopped after six on purpose, which the DFT code can call a failure.", "run_times": ["search for poses with the learned potential PET-MAD-S 1.6.0 and D3 (149 atoms): 1,391 s on 16 vCPUs (Intel Xeon).", "r²SCAN+rVV10 first steps from several poses in the DFT code, 4 runs (149 atoms): 292 to 1,154 s each on 8 vCPUs (AMD EPYC, Intel Xeon).", "r²SCAN+rVV10 relaxation, 3 runs (149 atoms): 142 to 311 s each on 8 vCPUs (AMD EPYC, Intel Xeon).", "relaxations with a learned potential, and not DFT (149 atoms): 22 s on one shared H100.", "r²SCAN+rVV10 forces at displaced structures, for vibrations, in the DFT code (149 atoms): 2,078 s on 8 vCPUs (AMD EPYC).", "r²SCAN+rVV10 single point, 2 runs (149 atoms): 368 to 489 s each on 8 vCPUs (AMD EPYC, Intel Xeon).", "rev-vdW-DF2 and RPBE single points, 2 runs (149 atoms): 79 to 82 s each on 8 vCPUs (AMD EPYC).", "HSE06 single point, 2 runs (149 atoms): 21 to 23 s each on one H200.", "ωB97M-V single point, 2 runs (149 atoms): 32 to 42 s each on one H200."]}